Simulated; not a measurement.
{"formula": "Cu2C3N3H5I2", "space_group": "P-1", "property": "electric field gradients and quadrupole couplings", "method": {"name": "r²SCAN+rVV10", "program": "dft", "known_error": "In our tests on 74 crystals, 83 quadrupole couplings of various elements lay typically 10% from the measured ones, and within 25% four times in five, though small ones can be far off."}, "notes": ["The gradients are for atoms at rest. Vzz is the tensor's principal value of largest size. A coupling is the size of eQVzz/h, for the isotope's tabulated quadrupole moment Q (Stone, IAEA, INDC(NDS)-0833, 2021). A site's number counts its element's sites in the structure's order.", "Spin–orbit coupling is left out, which can move the gradients at and beside I. In our tests it moved some heavy elements' by next to nothing, and Bi's in Bi₂Se₃ by over half.", "Our tests had no ²H, and no ¹⁴N in a molecule. Where water or a CH₃, NH₃ or NH₄ group turns, a measured coupling is an average, and can be far smaller.", "The remaining notes are on the crystal's structure and ground state.", "r²SCAN binds monovalent Cu in halides too weakly against divalent Cu and the metal, by 0.3 to 0.5 eV for each Cu atom in our tests against measurement. So it makes the real CuCl, CuBr and CuI unstable, and halides with less Cu too stable.", "r²SCAN+rVV10 puts Cu's and Ag's filled d levels too high, so such a compound's gap is typically 0.6 to 1.1 eV too narrow, and can close."], "caution": "Some of these results are doubtful; see the notes after them.", "values": {"sites": {"Cu1": {"Vzz_1e21_V_per_m2": -4.29, "asymmetry": 0.27, "Vzz_axis": "towards a neighbouring N", "isotope": "63Cu", "quadrupole_coupling_size_MHz": 22.8, "highest_NQR_line_MHz": 11.6}, "Cu2": {"Vzz_1e21_V_per_m2": -5.47, "asymmetry": 0.33, "Vzz_axis": "towards a neighbouring N", "isotope": "63Cu", "quadrupole_coupling_size_MHz": 29.1, "highest_NQR_line_MHz": 14.8}, "C1": {"Vzz_1e21_V_per_m2": -2.73, "asymmetry": 0.07}, "C2": {"Vzz_1e21_V_per_m2": -2.01, "asymmetry": 0.33}, "C3": {"Vzz_1e21_V_per_m2": 4.11, "asymmetry": 0.09}, "N1": {"Vzz_1e21_V_per_m2": 7.75, "asymmetry": 0.4, "isotope": "14N", "quadrupole_coupling_size_MHz": 3.83, "highest_NQR_line_MHz": 3.26}, "N2": {"Vzz_1e21_V_per_m2": -5.15, "asymmetry": 0.83, "isotope": "14N", "quadrupole_coupling_size_MHz": 2.54, "highest_NQR_line_MHz": 2.43}, "N3": {"Vzz_1e21_V_per_m2": -7.07, "asymmetry": 0.63, "isotope": "14N", "quadrupole_coupling_size_MHz": 3.49, "highest_NQR_line_MHz": 3.17}, "H1": {"Vzz_1e21_V_per_m2": 2.84, "asymmetry": 0.08, "isotope": "2H", "quadrupole_coupling_size_MHz": 0.196, "highest_NQR_line_MHz": 0.151}, "H2": {"Vzz_1e21_V_per_m2": 2.97, "asymmetry": 0.07, "isotope": "2H", "quadrupole_coupling_size_MHz": 0.205, "highest_NQR_line_MHz": 0.157}, "H3": {"Vzz_1e21_V_per_m2": 2.73, "asymmetry": 0.09, "isotope": "2H", "quadrupole_coupling_size_MHz": 0.189, "highest_NQR_line_MHz": 0.146}, "H4": {"Vzz_1e21_V_per_m2": 2.7, "asymmetry": 0.09, "isotope": "2H", "quadrupole_coupling_size_MHz": 0.187, "highest_NQR_line_MHz": 0.144}, "H5": {"Vzz_1e21_V_per_m2": 2.72, "asymmetry": 0.08, "isotope": "2H", "quadrupole_coupling_size_MHz": 0.188, "highest_NQR_line_MHz": 0.145}, "I1": {"Vzz_1e21_V_per_m2": 28.2, "asymmetry": 0.51, "isotope": "127I", "quadrupole_coupling_size_MHz": 469, "highest_NQR_line_MHz": 134}, "I2": {"Vzz_1e21_V_per_m2": -32.4, "asymmetry": 0.46, "isotope": "127I", "quadrupole_coupling_size_MHz": 539, "highest_NQR_line_MHz": 156}}}, "structure": {"cell": {"a": 7.745, "b": 8.319, "c": 8.13, "alpha": 115.98, "beta": 97.9, "gamma": 105.73}, "sites": [["Cu", "2i", 0.0944, -0.0126, 0.1316], ["Cu", "2i", 0.3445, 0.0102, 0.9377], ["C", "2i", -0.0006, 0.3454, 0.6275], ["C", "2i", 0.1684, 0.7255, 0.51], ["C", "2i", 0.2902, 0.2656, 0.61], ["N", "2i", 0.0003, 0.1157, 0.3545], ["N", "2i", 0.0986, 0.2434, 0.5375], ["N", "2i", 0.1627, 0.8647, 0.6746], ["H", "2i", 0.0544, 0.4562, 0.7764], ["H", "2i", 0.2899, 0.6868, 0.5001], ["H", "2i", 0.3005, 0.1243, 0.5468], ["H", "2i", 0.3257, 0.3306, 0.765], ["H", "2i", 0.3843, 0.3577, 0.5711], ["I", "2i", 0.2331, 0.3052, 0.1072], ["I", "2i", 0.3428, 0.8327, 0.1316]], "relaxed_in": "r²SCAN+rVV10", "starting_structure": "a measured one from the Crystallography Open Database"}, "ground_state": {"method": "r²SCAN+rVV10", "program": "dft", "energy_above_hull_meV_per_atom": 226, "magnetic_order": "none"}, "notes_on_the_results": {"notes": ["By Löwdin's projections, Cu1's d orbitals hold 9.85 electrons, and dxy + dx²−y² − (dxz + dyz)/2 − dz² is +0.03, with z along the axis of Vzz; Cu2's d orbitals hold 9.85 electrons, and dxy + dx²−y² − (dxz + dyz)/2 − dz² is +0.01, with z along the axis of Vzz. These counts move charge from anions to cations, so they compare only between sites with like neighbours, and to about 0.03 electron. A positive imbalance makes Vzz more positive, but uneven p orbitals, which aren't counted, often outweigh it.", "Where the asymmetry is near 1, Vzz's sign and axis say little."]}, "run_times": {"this_property": ["r²SCAN+rVV10 single point with electric field gradients (30 atoms, 100 k-points): 29 s on 16 vCPUs (AMD EPYC).", "r²SCAN+rVV10 single point (30 atoms, 100 k-points): 48 s on 16 vCPUs (AMD EPYC).", "Together these used 21 vCPU-minutes."]}}